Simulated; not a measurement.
{"series": "Selective deposition: a layer of PhCOOH [benzoic acid] on each surface", "what_changes": "the surface", "about": "These values are gathered from the members' own records, and the series may have further members that aren't given here. A pair of members is compared in the methods that have both. The methods disagree on it if two put it in opposite orders, each by more than any stated margin, and it's otherwise too close to tell if one is within that margin. Signs are counted likewise. A percentage is null where the mean size is within the margin. Agreement between methods doesn't show that they're right.", "quantities": [{"quantity": "the energy of adding the first molecule, in eV", "methods_and_checks": [{"for": ["amorphous Al₂O₃ with 7.2 OH per nm²", "amorphous HfO₂ with 6.7 OH per nm²", "amorphous SiO₂ with 4.1 OH per nm²", "amorphous Si₃N₄ with 4.3 NH₂ and 4.3 NH per nm²", "methylated amorphous SiO₂ (a model of SiOCH), with 2.8 Si–CH₃ and 1.4 OH per nm²"], "about": "Plane-wave PAW DFT on slabs in the DFT code, with no zero-point terms. Learned potentials proposed the packings, r²SCAN+rVV10 relaxed them, and any other method is a single point on those. Each energy is that of its own equation, and the full layer is by our own criterion. A lower packing may exist. This method's transition states missed our check against measurements: r²SCAN+rVV10 put 18 of 19, mostly of small molecules on silicon and metals, lower against the gas than experiments do, and was off by 0.38 eV on average (76% of their mean size, or 3.7 decades in a rate at 250 °C), and rev-vdW-DF2 by 0.30 eV (59%). A second check judged r²SCAN+rVV10's mean errors by pass marks that we fixed beforehand. Its measurements are mostly of small molecules, and its desorptions mostly of weakly bound ones, near 200 K. The 55 free-energy barriers to desorption from metals were 22% off, mostly too high, which passes, but is no better than guessing one value for all (rev-vdW-DF2 was 30% off, mostly too low, and misses). Without Au and Ag r²SCAN+rVV10's error is 32%, which would miss. The 31 on bare oxides and graphite were 18% off, which passes (rev-vdW-DF2 was 29% off, and misses). The 20 prefactors of desorption were 1.5 decades off, mostly too high, which only just passes, but is no better than guessing one value for all. The 16 free-energy barriers to a first reaction on metals were 26% off, mostly too low, which misses (rev-vdW-DF2 was 26% off, mostly too low, and misses). The 14 free-energy barriers to a layer's decomposition on metals were 51% off, mostly too high, which misses, and is no better than guessing one value for all (rev-vdW-DF2 was 50% off, and misses). The worst was four times too high, in a perfect layer that left its fragments no free site, and 3 more layers gave no value. The 10 chances that a precursor reacts at a collision were 4.2 decades off, too high in 8, which misses, and is no better than guessing one value for all (rev-vdW-DF2 was 4.0 decades off, too high in 8, and misses). About half of those references are our estimates from the dose that saturates a face, whereas the calculation is for its best site. The 12 chances that H₂ or CH₄ reacts at a collision with a metal were 1.6 decades off, too high in 12, which passes (rev-vdW-DF2 was 1.0 decades off, too high in 10, and passes). The 43 full layers' densities were 27% off, which misses. On metals the outcome was right for 42 of 43 molecules that react on heating, and 18 of 27 that leave whole, which misses. Another 5 of its slowest cases hadn't ended. No rate was checked for a precursor of Mo, Ru or Hf, on a native oxide, or for any precursor on a layer. These are calculated steps on ideal slabs, and no forecast of whether or where a film grows, even where the methods agree. A rule that we built on such steps called 22 of 50 published cases of selective deposition rightly (44%), where always saying “no selectivity” gets 25."}, {"for": ["bare Cu(111)", "bare Mo(110)", "bare Ru(0001)", "bare TiN(100)", "bare W(110)"], "about": "Plane-wave PAW DFT on slabs in the DFT code, with no zero-point terms. Learned potentials proposed the packings, r²SCAN+rVV10 relaxed them, and any other method is a single point on those. Each energy is that of its own equation, and the full layer is by our own criterion. A lower packing may exist. This method's transition states missed our check against measurements: r²SCAN+rVV10 put 18 of 19, mostly of small molecules on silicon and metals, lower against the gas than experiments do, and was off by 0.38 eV on average (76% of their mean size, or 3.7 decades in a rate at 250 °C), and rev-vdW-DF2 by 0.30 eV (59%). A second check judged r²SCAN+rVV10's mean errors by pass marks that we fixed beforehand. Its measurements are mostly of small molecules, and its desorptions mostly of weakly bound ones, near 200 K. The 55 free-energy barriers to desorption from metals were 22% off, mostly too high, which passes, but is no better than guessing one value for all (rev-vdW-DF2 was 30% off, mostly too low, and misses). Without Au and Ag r²SCAN+rVV10's error is 32%, which would miss. The 31 on bare oxides and graphite were 18% off, which passes (rev-vdW-DF2 was 29% off, and misses). The 20 prefactors of desorption were 1.5 decades off, mostly too high, which only just passes, but is no better than guessing one value for all. The 16 free-energy barriers to a first reaction on metals were 26% off, mostly too low, which misses (rev-vdW-DF2 was 26% off, mostly too low, and misses). The 14 free-energy barriers to a layer's decomposition on metals were 51% off, mostly too high, which misses, and is no better than guessing one value for all (rev-vdW-DF2 was 50% off, and misses). The worst was four times too high, in a perfect layer that left its fragments no free site, and 3 more layers gave no value. The 10 chances that a precursor reacts at a collision were 4.2 decades off, too high in 8, which misses, and is no better than guessing one value for all (rev-vdW-DF2 was 4.0 decades off, too high in 8, and misses). About half of those references are our estimates from the dose that saturates a face, whereas the calculation is for its best site. The 12 chances that H₂ or CH₄ reacts at a collision with a metal were 1.6 decades off, too high in 12, which passes (rev-vdW-DF2 was 1.0 decades off, too high in 10, and passes). The 43 full layers' densities were 27% off, which misses. On metals the outcome was right for 42 of 43 molecules that react on heating, and 18 of 27 that leave whole, which misses. Another 5 of its slowest cases hadn't ended. No rate was checked for a precursor of Mo, Ru or Hf, on a native oxide, or for any precursor on a layer. The agreement is also counted without RPBE, for lack of a dispersion term. These are calculated steps on ideal slabs, and no forecast of whether or where a film grows, even where the methods agree. A rule that we built on such steps called 22 of 50 published cases of selective deposition rightly (44%), where always saying “no selectivity” gets 25."}], "members": [{"member": "amorphous Al₂O₃ with 7.2 OH per nm²", "note": "PhCOOH + OH* → C₇H₅O₂* + H₂O, up to 4.5 per nm².", "r²SCAN+rVV10": -0.94, "rev-vdW-DF2": -0.78, "optB88-vdW": -0.92, "HSE06-D3(BJ)": -0.97, "ωB97M-V": -1.05}, {"member": "amorphous HfO₂ with 6.7 OH per nm²", "note": "PhCOOH + OH* → C₇H₅O₂* + H₂O, up to 5.0 per nm². Its own record lists a doubt.", "r²SCAN+rVV10": -0.8, "rev-vdW-DF2": -0.66, "optB88-vdW": -0.79, "HSE06-D3(BJ)": -0.84, "ωB97M-V": -0.83}, {"member": "amorphous SiO₂ with 4.1 OH per nm²", "note": "PhCOOH + OH* → C₇H₅O₂* + H₂O, up to 3.4 per nm².", "r²SCAN+rVV10": -0.4, "rev-vdW-DF2": -0.36, "optB88-vdW": -0.54, "HSE06-D3(BJ)": -0.49, "ωB97M-V": -0.41}, {"member": "amorphous Si₃N₄ with 4.3 NH₂ and 4.3 NH per nm²", "note": "PhCOOH + NH₂* → C₇H₅O₂* + NH₃, up to 4.3 per nm².", "r²SCAN+rVV10": -0.93, "rev-vdW-DF2": -0.85, "optB88-vdW": -1.02, "HSE06-D3(BJ)": -0.96, "ωB97M-V": -1.01}, {"member": "bare Cu(111)", "note": "PhCOOH → C₇H₅O₂* + ½ H₂ (scission of its O–H bond), up to 5.4 per nm².", "r²SCAN+rVV10": -0.91, "rev-vdW-DF2": -0.62, "optB88-vdW": -0.77, "RPBE": 0.12}, {"member": "bare Mo(110)", "note": "PhCOOH → C₇H₅O₂* + ½ H₂ (scission of its O–H bond), up to 2.0 per nm².", "r²SCAN+rVV10": -4.79, "rev-vdW-DF2": -4.42, "optB88-vdW": -4.21, "RPBE": -2.2}, {"member": "bare Ru(0001)", "note": "PhCOOH → C₇H₅O₂* + ½ H₂ (scission of its O–H bond), up to 1.9 per nm².", "r²SCAN+rVV10": -3.62, "rev-vdW-DF2": -3.08, "optB88-vdW": -2.83, "RPBE": -0.69}, {"member": "bare TiN(100)", "note": "PhCOOH → C₇H₅O₂* + ½ H₂ (scission of its O–H bond at the face's N), up to 5.6 per nm². Its own record lists a doubt.", "r²SCAN+rVV10": -2.67, "rev-vdW-DF2": -2.25, "optB88-vdW": -2.5, "RPBE": -0.71}, {"member": "bare W(110)", "note": "PhCOOH → C₇H₅O₂* + ½ H₂ (scission of its O–H bond), up to 2.0 per nm².", "r²SCAN+rVV10": -4.4, "rev-vdW-DF2": -3.9, "optB88-vdW": -3.66, "RPBE": -1.72}, {"member": "methylated amorphous SiO₂ (a model of SiOCH), with 2.8 Si–CH₃ and 1.4 OH per nm²", "note": "PhCOOH + OH* → C₇H₅O₂* + H₂O, up to 0.7 per nm². Its own record lists a doubt.", "r²SCAN+rVV10": -0.11, "rev-vdW-DF2": -0.04, "optB88-vdW": -0.2, "HSE06-D3(BJ)": -0.14, "ωB97M-V": -0.17}], "agreement": {"margin": 0.03, "all methods but RPBE": {"on_each_member's_sign": {"agree": 10, "disagree": 0}, "on_each_pair's_order": {"agree": 41, "disagree": 2, "too_close_to_tell": 2}}, "all methods": {"on_each_member's_sign": {"agree": 9, "disagree": 1}, "on_each_pair's_order": {"agree": 40, "disagree": 2, "too_close_to_tell": 3}}, "rev-vdW-DF2 against r²SCAN+rVV10": {"on_each_member's_sign": {"agree": 10, "disagree": 0}, "on_each_pair's_order": {"agree": 41, "disagree": 1, "too_close_to_tell": 3}, "mean_difference": 0.261, "mean_absolute_difference_as_percent_of_the_mean_size": 13.3, "mean_absolute_difference_in_changes_between_members_as_percent_of_their_mean_size": 11.2}, "optB88-vdW against r²SCAN+rVV10": {"on_each_member's_sign": {"agree": 10, "disagree": 0}, "on_each_pair's_order": {"agree": 41, "disagree": 0, "too_close_to_tell": 4}, "mean_difference": 0.213, "mean_absolute_difference_as_percent_of_the_mean_size": 14.2, "mean_absolute_difference_in_changes_between_members_as_percent_of_their_mean_size": 20.3}, "HSE06-D3(BJ) against r²SCAN+rVV10": {"on_each_member's_sign": {"agree": 5, "disagree": 0}, "on_each_pair's_order": {"agree": 9, "disagree": 0, "too_close_to_tell": 1}, "mean_difference": -0.044, "mean_absolute_difference_as_percent_of_the_mean_size": 6.9, "mean_absolute_difference_in_changes_between_members_as_percent_of_their_mean_size": 5.9}, "ωB97M-V against r²SCAN+rVV10": {"on_each_member's_sign": {"agree": 5, "disagree": 0}, "on_each_pair's_order": {"agree": 9, "disagree": 0, "too_close_to_tell": 1}, "mean_difference": -0.058, "mean_absolute_difference_as_percent_of_the_mean_size": 9.1, "mean_absolute_difference_in_changes_between_members_as_percent_of_their_mean_size": 11.4}, "RPBE against r²SCAN+rVV10": {"on_each_member's_sign": {"agree": 4, "disagree": 1}, "on_each_pair's_order": {"agree": 9, "disagree": 0, "too_close_to_tell": 1}, "mean_difference": 2.24, "mean_absolute_difference_as_percent_of_the_mean_size": 68.3, "mean_absolute_difference_in_changes_between_members_as_percent_of_their_mean_size": 47.6}}}, {"quantity": "the mean energy of adding a molecule, up to the full layer, in eV", "methods_and_checks": [{"for": ["amorphous Al₂O₃ with 7.2 OH per nm²", "amorphous HfO₂ with 6.7 OH per nm²", "amorphous SiO₂ with 4.1 OH per nm²", "amorphous Si₃N₄ with 4.3 NH₂ and 4.3 NH per nm²", "methylated amorphous SiO₂ (a model of SiOCH), with 2.8 Si–CH₃ and 1.4 OH per nm²"], "about": "Plane-wave PAW DFT on slabs in the DFT code, with no zero-point terms. Learned potentials proposed the packings, r²SCAN+rVV10 relaxed them, and any other method is a single point on those. Each energy is that of its own equation, and the full layer is by our own criterion. A lower packing may exist. This method's transition states missed our check against measurements: r²SCAN+rVV10 put 18 of 19, mostly of small molecules on silicon and metals, lower against the gas than experiments do, and was off by 0.38 eV on average (76% of their mean size, or 3.7 decades in a rate at 250 °C), and rev-vdW-DF2 by 0.30 eV (59%). A second check judged r²SCAN+rVV10's mean errors by pass marks that we fixed beforehand. Its measurements are mostly of small molecules, and its desorptions mostly of weakly bound ones, near 200 K. The 55 free-energy barriers to desorption from metals were 22% off, mostly too high, which passes, but is no better than guessing one value for all (rev-vdW-DF2 was 30% off, mostly too low, and misses). Without Au and Ag r²SCAN+rVV10's error is 32%, which would miss. The 31 on bare oxides and graphite were 18% off, which passes (rev-vdW-DF2 was 29% off, and misses). The 20 prefactors of desorption were 1.5 decades off, mostly too high, which only just passes, but is no better than guessing one value for all. The 16 free-energy barriers to a first reaction on metals were 26% off, mostly too low, which misses (rev-vdW-DF2 was 26% off, mostly too low, and misses). The 14 free-energy barriers to a layer's decomposition on metals were 51% off, mostly too high, which misses, and is no better than guessing one value for all (rev-vdW-DF2 was 50% off, and misses). The worst was four times too high, in a perfect layer that left its fragments no free site, and 3 more layers gave no value. The 10 chances that a precursor reacts at a collision were 4.2 decades off, too high in 8, which misses, and is no better than guessing one value for all (rev-vdW-DF2 was 4.0 decades off, too high in 8, and misses). About half of those references are our estimates from the dose that saturates a face, whereas the calculation is for its best site. The 12 chances that H₂ or CH₄ reacts at a collision with a metal were 1.6 decades off, too high in 12, which passes (rev-vdW-DF2 was 1.0 decades off, too high in 10, and passes). The 43 full layers' densities were 27% off, which misses. On metals the outcome was right for 42 of 43 molecules that react on heating, and 18 of 27 that leave whole, which misses. Another 5 of its slowest cases hadn't ended. No rate was checked for a precursor of Mo, Ru or Hf, on a native oxide, or for any precursor on a layer. These are calculated steps on ideal slabs, and no forecast of whether or where a film grows, even where the methods agree. A rule that we built on such steps called 22 of 50 published cases of selective deposition rightly (44%), where always saying “no selectivity” gets 25."}, {"for": ["bare Cu(111)", "bare Mo(110)", "bare Ru(0001)", "bare TiN(100)", "bare W(110)"], "about": "Plane-wave PAW DFT on slabs in the DFT code, with no zero-point terms. Learned potentials proposed the packings, r²SCAN+rVV10 relaxed them, and any other method is a single point on those. Each energy is that of its own equation, and the full layer is by our own criterion. A lower packing may exist. This method's transition states missed our check against measurements: r²SCAN+rVV10 put 18 of 19, mostly of small molecules on silicon and metals, lower against the gas than experiments do, and was off by 0.38 eV on average (76% of their mean size, or 3.7 decades in a rate at 250 °C), and rev-vdW-DF2 by 0.30 eV (59%). A second check judged r²SCAN+rVV10's mean errors by pass marks that we fixed beforehand. Its measurements are mostly of small molecules, and its desorptions mostly of weakly bound ones, near 200 K. The 55 free-energy barriers to desorption from metals were 22% off, mostly too high, which passes, but is no better than guessing one value for all (rev-vdW-DF2 was 30% off, mostly too low, and misses). Without Au and Ag r²SCAN+rVV10's error is 32%, which would miss. The 31 on bare oxides and graphite were 18% off, which passes (rev-vdW-DF2 was 29% off, and misses). The 20 prefactors of desorption were 1.5 decades off, mostly too high, which only just passes, but is no better than guessing one value for all. The 16 free-energy barriers to a first reaction on metals were 26% off, mostly too low, which misses (rev-vdW-DF2 was 26% off, mostly too low, and misses). The 14 free-energy barriers to a layer's decomposition on metals were 51% off, mostly too high, which misses, and is no better than guessing one value for all (rev-vdW-DF2 was 50% off, and misses). The worst was four times too high, in a perfect layer that left its fragments no free site, and 3 more layers gave no value. The 10 chances that a precursor reacts at a collision were 4.2 decades off, too high in 8, which misses, and is no better than guessing one value for all (rev-vdW-DF2 was 4.0 decades off, too high in 8, and misses). About half of those references are our estimates from the dose that saturates a face, whereas the calculation is for its best site. The 12 chances that H₂ or CH₄ reacts at a collision with a metal were 1.6 decades off, too high in 12, which passes (rev-vdW-DF2 was 1.0 decades off, too high in 10, and passes). The 43 full layers' densities were 27% off, which misses. On metals the outcome was right for 42 of 43 molecules that react on heating, and 18 of 27 that leave whole, which misses. Another 5 of its slowest cases hadn't ended. No rate was checked for a precursor of Mo, Ru or Hf, on a native oxide, or for any precursor on a layer. The agreement is also counted without RPBE, for lack of a dispersion term. These are calculated steps on ideal slabs, and no forecast of whether or where a film grows, even where the methods agree. A rule that we built on such steps called 22 of 50 published cases of selective deposition rightly (44%), where always saying “no selectivity” gets 25."}], "members": [{"member": "amorphous Al₂O₃ with 7.2 OH per nm²", "note": "PhCOOH + OH* → C₇H₅O₂* + H₂O, up to 4.5 per nm².", "r²SCAN+rVV10": -0.68, "rev-vdW-DF2": -0.57, "optB88-vdW": -0.78, "HSE06-D3(BJ)": -0.73, "ωB97M-V": -0.79}, {"member": "amorphous HfO₂ with 6.7 OH per nm²", "note": "PhCOOH + OH* → C₇H₅O₂* + H₂O, up to 5.0 per nm². Its own record lists a doubt.", "r²SCAN+rVV10": -0.65, "rev-vdW-DF2": -0.53, "optB88-vdW": -0.74, "HSE06-D3(BJ)": -0.71, "ωB97M-V": -0.74}, {"member": "amorphous SiO₂ with 4.1 OH per nm²", "note": "PhCOOH + OH* → C₇H₅O₂* + H₂O, up to 3.4 per nm².", "r²SCAN+rVV10": -0.09, "rev-vdW-DF2": -0.04, "optB88-vdW": -0.25, "HSE06-D3(BJ)": -0.13, "ωB97M-V": -0.18}, {"member": "amorphous Si₃N₄ with 4.3 NH₂ and 4.3 NH per nm²", "note": "PhCOOH + NH₂* → C₇H₅O₂* + NH₃, up to 4.3 per nm².", "r²SCAN+rVV10": -0.8, "rev-vdW-DF2": -0.71, "optB88-vdW": -0.94, "HSE06-D3(BJ)": -0.79, "ωB97M-V": -0.89}, {"member": "bare Cu(111)", "note": "PhCOOH → C₇H₅O₂* + ½ H₂ (scission of its O–H bond), up to 5.4 per nm².", "r²SCAN+rVV10": -1.13, "rev-vdW-DF2": -0.76, "optB88-vdW": -1.03, "RPBE": 0.92}, {"member": "bare Mo(110)", "note": "PhCOOH → C₇H₅O₂* + ½ H₂ (scission of its O–H bond), up to 2.0 per nm².", "r²SCAN+rVV10": -4.8, "rev-vdW-DF2": -4.38, "optB88-vdW": -4.2}, {"member": "bare Ru(0001)", "note": "PhCOOH → C₇H₅O₂* + ½ H₂ (scission of its O–H bond), up to 1.9 per nm².", "r²SCAN+rVV10": -3.64, "rev-vdW-DF2": -3.1, "optB88-vdW": -2.86, "RPBE": -0.56}, {"member": "bare TiN(100)", "note": "PhCOOH → C₇H₅O₂* + ½ H₂ (scission of its O–H bond at the face's N), up to 5.6 per nm². Its own record lists a doubt.", "r²SCAN+rVV10": -2.64, "rev-vdW-DF2": -2.28, "optB88-vdW": -2.62, "RPBE": -0.52}, {"member": "bare W(110)", "note": "PhCOOH → C₇H₅O₂* + ½ H₂ (scission of its O–H bond), up to 2.0 per nm².", "r²SCAN+rVV10": -4.64, "rev-vdW-DF2": -4.13, "optB88-vdW": -3.9, "RPBE": -1.75}, {"member": "methylated amorphous SiO₂ (a model of SiOCH), with 2.8 Si–CH₃ and 1.4 OH per nm²", "note": "PhCOOH + OH* → C₇H₅O₂* + H₂O, up to 0.7 per nm². Its own record lists a doubt.", "r²SCAN+rVV10": -0.11, "rev-vdW-DF2": -0.04, "optB88-vdW": -0.2, "HSE06-D3(BJ)": -0.14, "ωB97M-V": -0.17}], "agreement": {"margin": 0.03, "all methods but RPBE": {"on_each_member's_sign": {"agree": 10, "disagree": 0}, "on_each_pair's_order": {"agree": 43, "disagree": 0, "too_close_to_tell": 2}}, "all methods": {"on_each_member's_sign": {"agree": 9, "disagree": 1}, "on_each_pair's_order": {"agree": 43, "disagree": 0, "too_close_to_tell": 2}}, "rev-vdW-DF2 against r²SCAN+rVV10": {"on_each_member's_sign": {"agree": 10, "disagree": 0}, "on_each_pair's_order": {"agree": 43, "disagree": 0, "too_close_to_tell": 2}, "mean_difference": 0.264, "mean_absolute_difference_as_percent_of_the_mean_size": 13.8, "mean_absolute_difference_in_changes_between_members_as_percent_of_their_mean_size": 10.7}, "optB88-vdW against r²SCAN+rVV10": {"on_each_member's_sign": {"agree": 10, "disagree": 0}, "on_each_pair's_order": {"agree": 43, "disagree": 0, "too_close_to_tell": 2}, "mean_difference": 0.166, "mean_absolute_difference_as_percent_of_the_mean_size": 14.7, "mean_absolute_difference_in_changes_between_members_as_percent_of_their_mean_size": 19.7}, "HSE06-D3(BJ) against r²SCAN+rVV10": {"on_each_member's_sign": {"agree": 5, "disagree": 0}, "on_each_pair's_order": {"agree": 8, "disagree": 0, "too_close_to_tell": 2}, "mean_difference": -0.034, "mean_absolute_difference_as_percent_of_the_mean_size": 8.2, "mean_absolute_difference_in_changes_between_members_as_percent_of_their_mean_size": 8.0}, "ωB97M-V against r²SCAN+rVV10": {"on_each_member's_sign": {"agree": 5, "disagree": 0}, "on_each_pair's_order": {"agree": 8, "disagree": 0, "too_close_to_tell": 2}, "mean_difference": -0.088, "mean_absolute_difference_as_percent_of_the_mean_size": 18.9, "mean_absolute_difference_in_changes_between_members_as_percent_of_their_mean_size": 5.0}, "RPBE against r²SCAN+rVV10": {"on_each_member's_sign": {"agree": 3, "disagree": 1}, "on_each_pair's_order": {"agree": 6, "disagree": 0}, "mean_difference": 2.54, "mean_absolute_difference_as_percent_of_the_mean_size": 84.1, "mean_absolute_difference_in_changes_between_members_as_percent_of_their_mean_size": 33.5}}}]}